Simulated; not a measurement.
{"formula": "ErBr3", "space_group": "C2/m", "property": "effective masses", "method": {"name": "r²SCAN+rVV10 without spin–orbit coupling or phonons, as the bare bands' conductivity masses, averaged over each edge's carriers at 300 K", "program": "Our DFT code and BoltzTraP2 26.3.1", "known_error": "We have no test with 4f electrons in the core, and in our tests against HSE06 with spin–orbit coupling, r²SCAN's mean masses were 8% off for the electrons of 12 semiconductors and 13% off for the holes of nine, which were mostly too light."}, "notes": ["The layers lie in the ab plane.", "A carrier's mass is the harmonic mean over directions.", "The distance to the next band is the least at one k-point, among the states within 0.1 eV of the edge.", "Real 4f levels, which are left out, can lie within the gap, and then take the place of a band edge.", "Coordinates of k are in the reciprocal axes of the conventional cell.", "The remaining notes are on the crystal's structure and ground state.", "Er is calculated as trivalent, with its 4f electrons held in the core, so their moment and levels are left out. Its PAW file is pslibrary's, regenerated with an added f projector that was set by agreement with VASP.", "The gap in r²SCAN+rVV10 is usually too narrow, but the 4f levels that are left out, above all Pr's and Tb's, can really lie inside a wide gap, and make the real one narrower still."], "caution": "The crystal's structure or ground state is in some doubt; see the notes after the results.", "values": {"electron_mass_mₑ": 0.98, "electron_masses_by_direction_mₑ": {"along b": 0.72, "at 9° from [101]": 0.91, "at 11° from [10−1]": 1.8}, "electron_mass_within_layers_mₑ": 0.89, "electron_density_of_states_mass_mₑ": 1.2, "effective_density_of_conduction_states_at_300_K_per_cm3": 3.4e+19, "conduction_bottom_at": "zone-boundary point k = (0, 1, 0)", "distance_to_the_next_conduction_band_eV": 0.21, "hole_mass_mₑ": 1.7, "hole_masses_by_direction_mₑ": {"at 4° from the normal to the ab plane": 0.76, "at 4° from a": 3.1, "along b": 6.8}, "hole_mass_within_layers_mₑ": 4.2, "hole_density_of_states_mass_mₑ": 3.2, "effective_density_of_valence_states_at_300_K_per_cm3": 1.5e+20, "valence_top_at": "Γ", "distance_to_the_next_valence_band_eV": 0.1}, "structure": {"cell": {"a": 6.984, "b": 12.07, "c": 6.761, "beta": 110.04}, "sites": [["Er", "4g", 0, 0.1664, 0], ["Br", "4i", 0.2304, 0, 0.2518], ["Br", "8j", 0.2442, 0.1741, 0.7537]], "relaxed_in": "r²SCAN+rVV10", "starting_structure": "a calculated one from the Alexandria database"}, "ground_state": {"method": "r²SCAN+rVV10", "program": "our DFT code", "energy_above_hull_meV_per_atom": 0, "magnetic_order_without_4f_moments": "none"}, "notes_on_the_results": {"notes": ["The remaining notes are on the crystal's structure and ground state.", "Learned potentials relaxed some other structures of this formula and put them higher, and DFT didn't calculate them, so one may still be lower."]}, "run_times": {"this_property": ["Our DFT code, r²SCAN+rVV10 single point with band energies, 5 runs (8 atoms, 36 k-points): from 5 s (bands at 289 k-points) to 11 s (bands at 68 k-points) on 16 vCPUs, summing to 32 s.", "BoltzTraP2, band interpolation and Boltzmann transport (8 atoms, 8 bands, 581 irreducible k-points): 7 s on 4 vCPUs (Intel Xeon).", "Together these used 9.0 vCPU-minutes."]}}